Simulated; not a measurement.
{"formula": "GaAs", "space_group": "F-43m", "property": "point defect", "of": {"defect": "B on Ga's site"}, "method": {"name": "DD-RSH-CAM supercell at one k-point, with the atoms relaxed from where r²SCAN left them after a search in PBEsol, and corrected for its size, with r²SCAN's changes of energy in a larger supercell of 128 atoms", "program": "VASP 6.6.1, with our DFT code for the band gap and the permittivities, and pydefect 0.10.1 for the correction", "known_error": "This sort of defect wasn't checked systematically, but donors' levels deeper than 0.1 eV were 0.4 eV from measured ones on average, and anion vacancies' 0.2 eV; those tests had no larger supercell and no relaxation in the hybrid. This method failed a later check on impurities of many sorts, though it would have passed without the cases in Ge. It missed 6 of 24 measured levels, and we allowed at most a fifth. With each missed one put at a band edge, it was off by 19% of the gap on average, and a guess of mid-gap by 28%. That leaves out 82 more, which it hadn't settled or hadn't been run for. Of the 17 in hosts other than Ge it missed 3, and was off by 14%, against that guess's 25%."}, "notes": ["VASP then relaxed the perfect cell and five of the defect's structures in DD-RSH-CAM, on the same lattice. The perfect cell's atoms hardly moved. The valence-band top is the perfect cell's highest level, moved by r²SCAN's step from its k-point to the true top, and the gap of 1.5 eV is DD-RSH-CAM's by our DFT code. DD-RSH-CAM's share of exact exchange falls from 100% at short range to 9% at long range, which is the inverse of the crystal's electronic permittivity, and is half way between at 0.4 Å.", "An electron that might trap itself beside it wasn't sought. Only the nearest neighbours are listed, so longer bonds may be left out."], "values": {"host_band_gap_eV": 1.53, "stable_charges": [0], "transition_levels": []}, "structure": {"cell": {"a": 5.666}, "sites": [["Ga", "4a", 0, 0, 0], ["As", "4c", 0.25, 0.25, 0.25]], "relaxed_in": "r²SCAN", "starting_structure": "a measured one from the Crystallography Open Database"}, "ground_state": {"method": "r²SCAN", "program": "our DFT code", "energy_above_hull_meV_per_atom": 0, "magnetic_order": "none"}, "notes_on_the_results": {"notes": ["Charges from +2 to −4 were calculated, in a supercell of 54 atoms whose images lie 12.0 Å apart. There, at one mean-value k-point, away from Γ, VASP relaxed 24 defect structures with PBEsol, and then, with r²SCAN, the best at each charge that the defect held. A relaxation stops, often at its first step in the second functional, once it is predicted to gain under 4 meV more in the first or 8 meV in the second, and that gain is counted. One that runs out of steps may have up to 50 meV left. The size correction (after Kumagai and Oba) uses a static permittivity of 13.6.", "With r²SCAN, VASP also relaxed the states that are stable or nearly so in a larger supercell, of 128 atoms whose images lie 16.0 Å apart, and corrected them likewise. That changed their energies by −0.11 eV at 0. DD-RSH-CAM wasn't run in that cell, and its energies at those charges are given the same changes.", "The defect is neutral at every Fermi level, with no level found in the gap. No positive state was found to be stable in the gap. No negative state was found to be stable in the gap.", "Counting from the valence-band top, the study from r²SCAN's energies, in HSE06's gap of 1.4 eV, has no level in the gap.", "At a charge of 0, it has 4 As at 2.18 Å, where Ga had 4 As at 2.45 Å.", "The defect's own relaxation in DD-RSH-CAM gained 0.00 eV at 0, 0.01 eV at −1, 0.01 eV at −2, 0.02 eV at −3 and 0.02 eV at −4.", "The functionals r²SCAN, HSE06 and DD-RSH-CAM agree that this defect stays neutral, with no donor or acceptor level. These results aren't independent: each hybrid starts from r²SCAN's structures and spins and tries no other charge, and r²SCAN takes HSE06's band edges.", "Across a series of dopants on Ga's site in this crystal, r²SCAN, HSE06 and DD-RSH-CAM mostly agree on the trend of the levels that all three give as values. Among 19 dopants, 142 pairs of those levels have the same charges and lie at least 5% of the gap apart in some functional, and all three put 128 of these pairs in the same order. That leaves out any level that one of them doesn't settle, on which they may agree less. On whether a dopant can turn positive, negative, both or neither anywhere in the gap, they agree for 26 of the 29 whose stable charges all three give.", "The remaining notes are on the crystal's structure and ground state.", "At its size, the gap in r²SCAN is typically 20 to 40% too narrow, by our tests, and can be under half the real one."]}, "run_times": {"this_property": ["Our DFT code, r²SCAN DFPT permittivity and Born charges with their ground state (2 atoms, 8×8×8 k-mesh, further k-points of its own for the field's response): 8 s on 4 vCPUs (Intel Xeon).", "Our DFT code, RPA@r²SCAN dielectric matrix at one q-point with its ground state (2 atoms, 2×2×2 k-mesh, 408 empty bands, 150 eV screening cutoff): 3 s on 4 vCPUs (Intel Xeon).", "Our DFT code, DD-RSH-CAM single point (2 atoms, 7×7×7 k-mesh): 7 s on 16 vCPUs (Intel Xeon).", "Our DFT code, DD-RSH-CAM's screened stand-in single point with band energies (2 atoms, 7×7×7 k-mesh, bands at 1 k-point): 9 s on 16 vCPUs (Intel Xeon).", "Our DFT code, r²SCAN single point (2 atoms, 6×6×6 k-mesh): 3 s on 4 vCPUs (AMD EPYC).", "Our DFT code, HSE06 single point with band energies (2 atoms, 7×7×7 k-mesh, bands at 1 k-point): 8 s on 16 vCPUs (AMD EPYC).", "Our DFT code, r²SCAN single point with band energies (2 atoms, 7×7×7 k-mesh, bands at 4 k-points): 4 s on 4 vCPUs (AMD EPYC).", "Our DFT code, r²SCAN DFPT Γ-point phonons, permittivity and Born charges with their ground state (2 atoms, 8×8×8 k-mesh, further k-points of its own for the field's response): 16 s on 4 vCPUs (Intel Xeon).", "pydefect, finite-size charge corrections, 29 runs: 2 to 3 s each on 4 vCPUs, summing to 60 s.", "Its runs, timed or not, include those on the perfect crystal, and the semilocal search for the defect's structures."]}}